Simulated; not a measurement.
{"formula": "Ti2Ni", "space_group": "Fd-3m", "property": "electric field gradients and quadrupole couplings", "method": {"name": "r²SCAN", "program": "our DFT code", "known_error": "In our tests on 74 crystals, none a known magnet or with a U, 83 quadrupole couplings lay typically 10% from the measured ones, but small ones can be far off, and in four salts with nearly degenerate d orbitals Fe's Mössbauer splittings were mostly 1.6 to 3 times too large."}, "notes": ["The gradients are for atoms at rest. Vzz is the tensor's principal value of largest size. A coupling is the size of eQVzz/h, for the isotope's tabulated quadrupole moment Q (Stone, IAEA, INDC(NDS)-0833, 2021). A site's number counts its element's sites in the structure's order.", "The gradient at Ni is less sure than the known error says. In our repeats of gradients over 0.3 × 10²¹ V/m² that passed our other checks, our DFT code's and VASP's sizes differed by over a quarter at 17 of 48 sites of Ni and 12 of 44 of Ir, against 4% of all others.", "The gradients are those of the magnetic state, whose order, uneven filling of the orbitals or slight distortion can give a site a gradient or an asymmetry that the structure's symmetry forbids. Where it makes a site's atoms differ, the largest is given. An NQR line leaves out the hyperfine field of that order, which would split it."], "caution": "Some of these results are doubtful; see the notes after them.", "structure": {"origin_choice": 2, "cell": {"a": 11.24}, "sites": [["Ti", "16c", 0, 0, 0], ["Ti", "48f", 0.4385, 0.125, 0.125], ["Ni", "32e", 0.2165, 0.2165, 0.2165]], "relaxed_in": "r²SCAN", "starting_structure": "a measured one from the Crystallography Open Database"}, "values": {"sites": {"Ti1": {"Vzz_1e21_V_per_m2": -1.53, "asymmetry": 0.0, "Vzz_axis": "along ⟨111⟩", "isotope": "49Ti", "quadrupole_coupling_size_MHz": 9.13, "highest_NQR_line_MHz": 1.96}, "Ti2": {"Vzz_1e21_V_per_m2": -3.38, "asymmetry": 0.28, "Vzz_axis": "along ⟨110⟩ (towards a neighbouring Ni)", "isotope": "49Ti", "quadrupole_coupling_size_MHz": 20.2, "highest_NQR_line_MHz": 4.29}, "Ni": {"Vzz_1e21_V_per_m2": 3.24, "asymmetry": 0.0, "isotope": "61Ni", "quadrupole_coupling_size_MHz": 12.7, "highest_NQR_line_MHz": 6.35}}}, "ground_state": {"method": "r²SCAN", "program": "our DFT code", "energy_above_hull_meV_per_atom": 0, "magnetic_order": "ferromagnetic", "kind_of_order_is_decided_in_this_method": false}, "notes_on_the_results": {"notes": ["At Ni, a coarser mesh of k-points may change the gradient by up to a quarter, or by 0.04 × 10²¹ V/m² where it is small.", "The remaining notes are on the crystal's structure and ground state.", "The magnetic order is undecided, since the lowest states are too close to rank with confidence. DFT often gives a metal weak moments that the real one lacks, so this one's may not be real."]}, "run_times": {"this_property": ["Our DFT code, r²SCAN single point with electric field gradients, 2 runs (24 atoms, spin-polarised): 26 s (7×7×7 k-mesh) and 34 s (8×8×8 k-mesh) on 16 vCPUs (AMD EPYC)."]}}